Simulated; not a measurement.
{"what": "The passage of one Sr atom through monolayer h-BN with a four-atom hole (one B and its three neighbours).", "series": ["Metals through monolayer h-BN with a four-atom hole (one B and its three neighbours) (the metal changes)", "Sr through openings in monolayer h-BN (the opening changes)"], "method": "Plane-wave PAW DFT in our DFT code, with a smooth cutoff about 510 eV, Gaussian smearing of 0.01 eV, a dipole correction and a search for lower electronic states at each minimum and top. Structures, and every value that names no other method, are from r²SCAN+rVV10 on Γ alone, at its own lattice constant. The values of HSE06+rVV10, rev-vdW-DF2, RPBE are single points at those structures, and not their own minima or saddles. HSE06's rVV10 has our DFT code's own fitted damping. RPBE has no dispersion. The periodic cell is neutral, with one guest, and the sheet free-standing, with no substrate, metal film or field. Energies are static, with no zero-point or thermal terms, and with collinear spin and no spin–orbit coupling.", "search": "The learned potential PET-MAD-S 1.6 proposed the structures: it dropped the atom on up to ten spots of each face (or of one, where they're alike) and put it at 16 random places in the sheet, all within 3.1 Å of the defect's middle, and relaxed 6 ways through, of which 1 had its minima relaxed in DFT. The minima and tops given here were then relaxed in r²SCAN+rVV10, with every atom free and the cell fixed, the tops by a climbing elastic band. The atom was also dropped into the widest channel in r²SCAN+rVV10 itself. The path is the lowest over all those hops, which may be joined through copies by symmetry. Hops that looked far lower than the highest weren't climbed. No path was tried on which the atom stays behind in place of one of the sheet's, so a lower route may exist.", "lab_check": "The barriers are unchecked, as we found no measured one for a metal's passage through a known opening. Against related measurements, mostly on supported sheets or bulk crystals, r²SCAN+rVV10 missed two of our marks. Taking a top under the free atom's energy plus 0.3 eV as passable, it gave 4 of 5 reported outcomes (3 of them inferred with DFT's help), but not the only one that was blocked, Au at bilayer silica. For K on graphene it gave a binding 46% (0.46 eV) stronger, and a height just over 7% lower, than those on graphite, against marks of 25% and 7%. It met our marks on 6 bond lengths in graphene's holes (1.2% off on average; 4 are EXAFS fits of N-doped carbon powders) and on adatoms' sites and magnetism (5 of 6 right, but not Co's site).", "known_errors": "The search can miss a lower path or minimum. A second one, with other random starts and twice the effort, moved 5 of 58 random cases' barriers by over 0.1 eV: one down by 0.4 eV (53%), and four up by 8 to 14%. Another learned potential led DFT to a barrier over 0.1 eV lower in 2 of 27 (by 4 to 5%), and to such a deeper minimum in 1 of 28 (by 7% of its binding). Cells about twice as large moved 10 barriers by 0.05 eV on average (1.5% of their mean, but 45% of the smallest), and their binding energies by up to 7%, though the cases that depend most on the k-mesh weren't among them. In 4 cases VASP, on the same structures, differed by up to 0.02 eV in the barrier (at most 8%) and up to 0.13 eV in the binding energy (29% of that one).", "definitions": "A minimum counts if the guest has pulled none of the sheet's atoms from its place and lies within 3.9 Å of the defect's axis, or else only where no other was found. A landing is the lowest such one that an atom dropped from that side relaxed into, which can lie within the sheet, or at which the proposed paths stopped at over 0.5 Å from the middle on that side, if the way from there has the same top. A barrier is the path's top over that landing, so it leaves out the energy to get away again afterwards. The binding energy is the free atom's and the empty sheet's, less that of the deepest minimum that counts, which needn't lie on the path. A height is over the sheet's middle plane, as that lies about the atom. The solid metal is fcc Sr.", "empty_sheet": {"cell": "B35N33", "unstrained_lattice_constant_A": 2.499, "faces_are_alike": true, "widest_straight_channel_radius_to_the_nuclei_A": 2.35, "buckling_A": 0.0, "cell_moment_muB": {"r²SCAN+rVV10": 0.0, "HSE06+rVV10": 0.0, "rev-vdW-DF2": 0.0, "RPBE": 0.0}, "highest_filled_and_lowest_empty_level_from_the_upper_vacuum_eV": {"r²SCAN+rVV10": [-6.24, -2.05], "HSE06+rVV10": [-6.78, -1.82]}, "about": "This is the lowest form that was found from starts near the plain cut. One whose atoms have hopped to other sites could be lower.", "largest_move_as_the_opening_relaxed_A": 0.27}, "free_atom_moment_muB": {"r²SCAN+rVV10": 0.0, "HSE06+rVV10": 0.0, "rev-vdW-DF2": 0.0, "RPBE": 0.0}, "energies": {"barrier_from_above_eV": {"r²SCAN+rVV10": 1.51, "HSE06+rVV10": 1.43, "rev-vdW-DF2": 1.55, "RPBE": 1.78}, "binding_energy_eV": {"r²SCAN+rVV10": 1.31, "HSE06+rVV10": 0.93, "rev-vdW-DF2": 0.83, "RPBE": 0.38}, "top_over_the_free_atom_eV": {"r²SCAN+rVV10": 0.19, "HSE06+rVV10": 0.51, "rev-vdW-DF2": 0.72, "RPBE": 1.4}, "deepest_minimum_over_the_solid_metal_eV": {"r²SCAN+rVV10": 0.66}, "top_over_the_solid_metal_eV": {"r²SCAN+rVV10": 2.17}, "deepest_minimum_over_an_adatom_on_the_perfect_sheet_eV": {"r²SCAN+rVV10": -1.09, "HSE06+rVV10": -0.69, "rev-vdW-DF2": -0.61, "RPBE": -0.51}, "top_over_an_adatom_on_the_perfect_sheet_eV": {"r²SCAN+rVV10": 0.42, "HSE06+rVV10": 0.74, "rev-vdW-DF2": 0.94, "RPBE": 1.27}}, "agreement": {"barrier_from_above": "The 4 functionals span 0.35 eV (23% of r²SCAN+rVV10's value), and agree on the sign.", "binding_energy": "The 4 functionals span 0.93 eV (71% of r²SCAN+rVV10's value), and agree on the sign.", "top_over_the_free_atom": "The 4 functionals span 1.21 eV (637% of r²SCAN+rVV10's value), and agree on the sign."}, "rates": {"about": "log₁₀ of the passages a second of an atom at the upper landing, by Arrhenius's law with an assumed, and not calculated, attempt frequency of 10¹³ per second. It leaves out getting away on the far side, and the atom's leaving by easier ways.", "at_100_C": {"r²SCAN+rVV10": -7.4, "HSE06+rVV10": -6.3, "rev-vdW-DF2": -7.9, "RPBE": -11.0, "spread_in_decades": 4.7}, "at_400_C": {"r²SCAN+rVV10": 1.7, "HSE06+rVV10": 2.3, "rev-vdW-DF2": 1.4, "RPBE": -0.3, "spread_in_decades": 2.6}}, "landing_from_above": {"height_A": 1.5, "nearest_neighbours_A": {"B": [2.76, 2.76, 2.78, 2.78, 2.88, 2.88]}, "guest_hirshfeld_moment_muB": 0.36, "guest_bader_charge_e": 1.42, "largest_move_of_a_sheet_atom_A": 0.07, "cell_moment_muB": {"r²SCAN+rVV10": 2.0, "HSE06+rVV10": 2.0, "rev-vdW-DF2": 2.0, "RPBE": 2.0}, "highest_filled_and_lowest_empty_level_from_the_upper_vacuum_eV": {"r²SCAN+rVV10": [-2.55, -1.99], "HSE06+rVV10": [-2.79, -2.01]}}, "top_of_the_path": {"height_A": 0.0, "nearest_neighbours_A": {"B": [2.45, 2.45, 2.45, 2.45, 2.45, 2.45], "N": [2.63, 2.63, 2.63]}, "guest_hirshfeld_moment_muB": 0.34, "guest_bader_charge_e": 1.32, "largest_move_of_a_sheet_atom_A": 0.11, "cell_moment_muB": {"r²SCAN+rVV10": 2.0, "HSE06+rVV10": 2.0, "rev-vdW-DF2": 2.0, "RPBE": 2.0}, "highest_filled_and_lowest_empty_level_from_the_upper_vacuum_eV": {"r²SCAN+rVV10": [-3.28, -2.32], "HSE06+rVV10": [-3.42, -2.18]}, "energy_of_bending_the_sheet_alone_eV": 0.77}, "path": {"about": "From above to below, in r²SCAN+rVV10. Energies count from the landing from above, and the images' include the smearing's entropy.", "steps": [{"minimum_eV": 0.0, "height_A": 1.5, "nearest_neighbours_A": {"B": [2.76, 2.76, 2.78, 2.78, 2.88, 2.88]}}, {"hop": "climbed", "top_eV": 1.51, "images_height_A": [1.5, 0.94, 0.0, -0.64, -1.22, -1.5], "images_eV": [0.0, 0.48, 1.51, 0.93, 0.13, 0.0], "images_cell_moment_muB": [2.0, 2.0, 2.0, 2.0, 2.0, 2.0]}, {"minimum_eV": 0.0, "height_A": -1.5, "nearest_neighbours_A": {"B": [2.76, 2.76, 2.78, 2.78, 2.88, 2.88]}}], "crosses_this_far_from_the_axis_A": 0.0}, "structures": {"about": "Cartesian positions in Å, from r²SCAN+rVV10, of the guest and of 24 of the sheet's atoms about its way.", "cell": [[14.996, 0.0, 0.0], [-7.498, 12.987, 0.0], [0.0, 0.0, 14.0]], "empty": ["B -1.00 2.13 0.00", "N -1.22 3.57 0.00", "B 2.49 -4.29 0.00", "B 1.34 -1.93 0.00", "N 2.48 -2.84 0.00", "B 2.34 -0.19 0.00", "N 3.70 -0.73 0.00", "B 1.00 2.13 0.00", "N 2.26 1.31 0.00", "B 0.00 4.34 0.00", "N 1.22 3.57 0.00", "B 3.76 -2.17 0.00", "B 4.96 -0.01 0.00", "B 3.61 2.09 0.00", "N -3.70 -0.73 0.00", "B -2.49 -4.29 0.00", "B -3.76 -2.17 0.00", "N -2.48 -2.84 0.00", "B -2.34 -0.19 0.00", "B -3.61 2.09 0.00", "N -2.26 1.31 0.00", "B 0.00 -4.17 0.00", "B -1.34 -1.93 0.00", "N 0.00 -2.61 0.00"], "landing_from_above": ["Sr 0.00 -0.07 1.51", "B -1.03 2.15 0.00", "N -1.22 3.59 -0.02", "B 2.49 -4.28 -0.01", "B 1.38 -1.91 -0.01", "N 2.51 -2.85 -0.04", "B 2.34 -0.25 0.03", "N 3.72 -0.75 -0.02", "B 1.03 2.15 -0.01", "N 2.25 1.31 0.05", "B 0.00 4.35 -0.04", "N 1.22 3.59 -0.03", "B 3.78 -2.18 -0.05", "B 4.96 -0.02 0.00", "B 3.62 2.09 0.05", "N -3.72 -0.75 -0.02", "B -2.49 -4.28 -0.02", "B -3.78 -2.18 -0.05", "N -2.51 -2.85 -0.05", "B -2.34 -0.25 0.03", "B -3.62 2.09 0.05", "N -2.25 1.31 0.06", "B 0.00 -4.15 0.06", "B -1.38 -1.91 -0.01", "N 0.00 -2.59 0.06"], "top_of_the_path": ["Sr 0.00 0.00 0.00", "B -1.02 2.23 0.00", "N -1.22 3.65 0.00", "B 2.51 -4.31 0.00", "B 1.42 -2.00 0.00", "N 2.55 -2.88 0.00", "B 2.44 -0.23 0.00", "N 3.77 -0.76 0.00", "B 1.02 2.23 0.00", "N 2.27 1.31 0.00", "B 0.00 4.39 0.00", "N 1.22 3.65 0.00", "B 3.80 -2.20 0.00", "B 4.99 -0.01 0.00", "B 3.62 2.09 0.00", "N -3.77 -0.76 0.00", "B -2.51 -4.31 0.00", "B -3.80 -2.20 0.00", "N -2.55 -2.88 0.00", "B -2.44 -0.23 0.00", "B -3.62 2.09 0.00", "N -2.27 1.31 0.00", "B 0.00 -4.18 0.00", "B -1.42 -2.00 0.00", "N 0.00 -2.63 0.00"]}, "run_times": ["relaxation with r²SCAN+rVV10 in our DFT code (2 atoms): 4 s on 8 vCPUs (AMD EPYC).", "starting structures, relaxed by the learned potential PET-MAD-S 1.6 (68 atoms): 52 s on 4 vCPUs (AMD EPYC).", "r²SCAN+rVV10 relaxations in our DFT code, with searches for lower electronic states, 21 runs (68 to 69 atoms): 28 to 370 s each on 16 vCPUs (AMD EPYC).", "a search for resting places and paths, by the learned potential PET-MAD-S 1.6 (69 atoms): 179 s on 8 vCPUs (AMD EPYC).", "r²SCAN+rVV10 climbing elastic band in our DFT code, with a search for lower electronic states at its top (69 atoms): 625 s on 16 vCPUs (AMD EPYC).", "single points in our DFT code, with searches for lower electronic states, by r²SCAN+rVV10, rev-vdW-DF2, RPBE, 4 runs (1 to 69 atoms): 40 to 319 s each on 16 vCPUs (AMD EPYC, Intel Xeon).", "HSE06+rVV10 single point in our DFT code, started from r²SCAN+rVV10's, with searches for lower electronic states, 2 runs (69 atoms): 26 to 34 s each on one H100.", "single points in our DFT code, with searches for lower electronic states, by r²SCAN+rVV10 (68 atoms): 46 s on 16 vCPUs (Intel Xeon).", "HSE06+rVV10 single point in our DFT code, started from r²SCAN+rVV10's, with searches for lower electronic states, 2 runs (1 to 68 atoms): 14 to 24 s each on one H200.", "r²SCAN+rVV10 relaxation of the solid metal in our DFT code (1 atoms): 63 s on 8 vCPUs (AMD EPYC)."]}